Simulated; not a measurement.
{"formula": "ZnCoTe3O8", "space_group": "C2", "property": "band gap and magnetic moments under pressure", "method": {"name": "r²SCAN+U (U = 2.3 eV on Co), from cells of slightly less and more volume with the shape and atoms relaxed, at 0 K", "program": "dft", "known_error": "In our tests of r²SCAN on nine mostly stiff crystals without moments, the gap's dE/d ln V was on average 1.0 eV from the measured one and its dE/dP 7 meV per GPa, though a soft crystal's error per GPa can be many times that, and those tests say nothing of a magnet's slopes."}, "notes": ["The slopes leave out spin–orbit coupling, which can change them.", "The remaining notes are on the crystal's structure and ground state.", "In our tests on oxides, the gap in r²SCAN with a U missed measured ones by 0.5 eV on average, and was about as often too wide as too narrow.", "r²SCAN+U can choose the wrong magnetic order, or give one to a crystal that really has none."], "structure": {"cell": {"a": 12.734, "b": 5.203, "c": 11.71, "beta": 99.25}, "sites": [["Zn", "4c", 0.2284, 0, 0.0956], ["Co", "4c", 0.2284, 0.5843, 0.5997], ["Te", "2a", 0, 0.651, 0], ["Te", "2b", 0, 0.9392, 0.5], ["Te", "4c", 0.1358, 0.5923, 0.306], ["Te", "4c", 0.1369, 0.9879, 0.8026], ["O", "4c", 0.0798, 0.7145, 0.6059], ["O", "4c", 0.0807, 0.8765, 0.1046], ["O", "4c", 0.113, 0.6774, 0.8888], ["O", "4c", 0.1142, 0.905, 0.3911], ["O", "4c", 0.1945, 0.4114, 0.4405], ["O", "4c", 0.2006, 0.1641, 0.9374], ["O", "4c", 0.2364, 0.2711, 0.7146], ["O", "4c", 0.2383, 0.2971, 0.2206]], "relaxed_in": "r²SCAN+U (U = 2.3 eV on Co)", "starting_structure": "a calculated one from the Materials Project"}, "values": {"gap_slope_with_pressure_meV_per_GPa": -99.2, "gap_slope_with_log_volume_eV": 5.07, "least_direct_gap_slope_with_log_volume_eV": 5.09, "log_moment_slope_with_log_volume": 0.01, "hydrostatic_bulk_modulus_GPa": 51.2}, "ground_state": {"method": "r²SCAN+U", "program": "dft", "energy_above_hull_meV_per_atom": 0, "band_gap_eV": 3.3, "band_gap_with_spin_orbit_eV": 3.29, "magnetic_order": "antiferromagnetic"}, "notes_on_the_results": {"notes": ["With 2% less and more volume (steps of 0.02 in ln V), and the shape and atoms relaxed, in the same magnetic order, the pressure changes by +1.09 and −0.95 GPa, which is a bulk modulus of 51.2 GPa. Each 1% of volume changes a by 0.40%, b by 0.24% and c by 0.37%, and the angles too.", "The r²SCAN+U gap changes by −105 meV when squeezed and by +98 meV when stretched, so dE/d ln V is 5.07 eV and dE/dP is −99.2 meV per GPa.", "The gap stays direct, so the least direct gap has nearly the same slope.", "The integral of the spin density's size, which is 0.23 μB per atom, changes by −0.02% when squeezed and by +0.01% when stretched, so d ln m/d ln V is 0.01."]}, "run_times": {"this_property": ["r²SCAN+U relaxation in a fixed cell, 7 runs (52 atoms, 60 k-points, spin-polarised): from 2.0 min (5 steps) to 5.8 min (7 steps) on 16 vCPUs, summing to 24 min.", "r²SCAN+U single point with band energies, 3 runs (52 atoms, 60 k-points, spin-polarised): from 61 s (bands at 15 k-points) to 89 s (bands at 22 k-points) on 16 vCPUs (AMD EPYC), summing to 3.7 min.", "Together these used 7.5 vCPU-hours."]}}